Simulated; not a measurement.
{"formula": "C15H15F3N4O2", "space_group": "P-1", "property": "Bader charges", "method": {"name": "r²SCAN+rVV10, with Bader's analysis of the density", "program": "our DFT code", "known_error": "In our tests on over 100 crystals, our DFT code's and VASP's mean charges of an element differed by 0.01 e in the median, and by about 0.3 e at most, in perchlorates, where our DFT code's match a calculation with all the electrons."}, "notes": ["Sites are numbered by element in the order of the structure's list, and are given only where an element's atoms differ by 0.05 e or more.", "A Bader charge is not an oxidation state: in a salt it's usually smaller, and in an alloy it also counts how the atoms share the space.", "Our own script averages the atoms' charges, and gives any maximum of the density on a bond between two like atoms of a non-metal or metalloid to those atoms.", "The remaining notes are on the crystal's structure and ground state.", "In a crystal of molecules, the gap in r²SCAN+rVV10 was typically 35 to 45% narrower than by G₀W₀ in our tests."], "values": {"mean_charges_e": {"C": 0.42, "H": 0.18, "O": -1.27, "N": -1.1, "F": -0.68}, "charges_of_unlike_sites_e": {"C1": 0.47, "C2": 0.42, "C3": 0.43, "C4": 0.49, "C5": -0.03, "C6": 0.01, "C7": 0.01, "C8": 0.43, "C9": 0.0, "C10": -0.03, "C11": 0.42, "C12": -0.04, "C13": -0.04, "C14": 1.84, "C15": 1.87, "H1": 0.03, "H2": 0.5, "H3": 0.03, "H4": 0.05, "H5": 0.57, "H6": 0.05, "H7": 0.06, "H8": 0.04, "H9": 0.5, "H10": 0.56, "H11": 0.09, "H12": 0.05, "H13": 0.08, "H14": 0.07, "H15": 0.08, "N1": -1.33, "N2": -0.86, "N3": -1.34, "N4": -0.86}, "mean_basin_volumes_Å3": {"C": 9.2, "H": 5.6, "O": 17.2, "N": 12.9, "F": 15.2}}, "structure": {"cell": {"a": 8.174, "b": 9.232, "c": 10.57, "alpha": 84.19, "beta": 86.79, "gamma": 66.23}, "sites": [["C", "2i", 0.0228, 0.1372, 0.3916], ["C", "2i", 0.0314, 0.0332, 0.2977], ["C", "2i", 0.0617, 0.0846, 0.8412], ["C", "2i", 0.0871, 0.2689, 0.5356], ["C", "2i", 0.1238, 0.8483, 0.1565], ["C", "2i", 0.1764, 0.5692, 0.8716], ["C", "2i", 0.1635, 0.1525, 0.4501], ["C", "2i", 0.1766, 0.3267, 0.6174], ["C", "2i", 0.1893, 0.1183, 0.9151], ["C", "2i", 0.1826, 0.9223, 0.2431], ["C", "2i", 0.2192, 0.463, 0.7672], ["C", "2i", 0.3583, 0.2922, 0.6189], ["C", "2i", 0.3844, 0.3783, 0.7126], ["C", "2i", 0.3874, 0.262, 0.1699], ["C", "2i", 0.4164, 0.3389, 0.2859], ["H", "2i", 0.1152, 0.5269, 0.9536], ["H", "2i", 0.0395, 0.5238, 0.2721], ["H", "2i", 0.1149, 0.2142, 0.9743], ["H", "2i", 0.269, 0.0151, 0.978], ["H", "2i", 0.1914, 0.5952, 0.423], ["H", "2i", 0.0849, 0.6906, 0.8421], ["H", "2i", 0.206, 0.7564, 0.0972], ["H", "2i", 0.2995, 0.5724, 0.903], ["H", "2i", 0.2449, 0.9049, 0.7321], ["H", "2i", 0.2606, 0.7283, 0.5853], ["H", "2i", 0.3041, 0.0849, 0.4342], ["H", "2i", 0.281, 0.1537, 0.8535], ["H", "2i", 0.3188, 0.8998, 0.2634], ["H", "2i", 0.4579, 0.2177, 0.5557], ["H", "2i", 0.5091, 0.3808, 0.7382], ["O", "2i", 0.293, 0.4665, 0.3097], ["O", "2i", 0.4368, 0.7366, 0.6617], ["N", "2i", 0.0943, 0.4314, 0.7082], ["N", "2i", 0.0917, 0.6792, 0.4726], ["N", "2i", 0.1156, 0.9734, 0.7551], ["N", "2i", 0.1307, 0.7595, 0.5584], ["F", "2i", 0.2148, 0.3182, 0.1388], ["F", "2i", 0.4462, 0.1037, 0.1913], ["F", "2i", 0.522, 0.7076, 0.933]], "relaxed_in": "r²SCAN+rVV10", "starting_structure": "a measured one from the Crystallography Open Database"}, "ground_state": {"method": "r²SCAN+rVV10", "program": "our DFT code", "energy_above_hull_meV_per_atom": 266, "magnetic_order": "none"}, "notes_on_the_results": {"notes": ["The basins leave out 3% of the cell, where the density is under 0.001 electrons per bohr³.", "The remaining notes are on the crystal's structure and ground state.", "Its volume ends 5% smaller than in the measured structure from which it began. The calculation leaves out thermal and zero-point expansion."]}, "run_times": {"this_property": ["Our DFT code, r²SCAN+rVV10 single point with Bader charges (78 atoms, 60 k-points): 89 s on 16 vCPUs (Intel Xeon)."]}}